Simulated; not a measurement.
{"formula": "Hf2CuGa", "space_group": "Amm2", "property": "optical response and colour of a metal", "method": {"name": "r²SCAN", "program": "dft", "known_error": "In our tests on 21 metals, its reflectance near 633 nm missed the measured one by 4 percentage points in the median, but by 19 to 28 in copper, TiN and AuAl₂, and in an earlier test by 38 in VN."}, "notes": ["The spectrum is that of independent particles, without local fields or spin–orbit coupling. The free electrons' damping isn't calculated, but taken as 0.1 eV. The transitions between bands are smeared by 0.1 eV, and their lifetimes, which would smooth peaks and dips, are left out.", "A reflectance is a flat surface's at normal incidence, and the colour is that of its mirror reflection in daylight. They and ε are means over polarisations. The film is free-standing and has that mean ε, and the sunlight is AM1.5G. The sphere is far smaller than the wavelength, and a value for a range is a mean over photon energy.", "r²SCAN puts the filled d bands of Cu too high, so any transitions from them begin too low, in a true metal by some tenths of an eV.", "The lowest plasmon is taken as the first energy at which ε₁ rises through zero with an ε₂ under 2, or under 5 if that zero is sharp. The strongest peak of energy loss can lie far higher. Over 8 eV ε₁ often grazes zero, so the plasmon can be many eV wide, and another zero could have counted. Its energy hasn't been tested against measurement."], "values": {"unscreened_plasma_energy_of_free_electrons_eV": 4.41, "least_unscreened_plasma_energy_over_polarisations_eV": 3.5, "polarisation_of_plasmon_and_onset": "along b", "lowest_plasmon_eV": 15.83, "interband_onset_eV": null, "reflectance_percent": {"450 nm": 37, "550 nm": 44, "633 nm": 51, "650 nm": 52}, "permittivity_at_633_nm": {"ε1": -2.6, "ε2": 13}, "interband_ε2": {"0.5 eV": 40, "0.75 eV": 36, "1 eV": 32, "1.25 eV": 25, "1.5 eV": 17, "2 eV": 12, "3 eV": 8.3, "5 eV": 9.7}, "plasmonic_quality_−ε1/ε2_at_633_nm": 0.2, "colour_CIELAB": {"L*": 73, "a*": 4, "b*": 9, "C*": 10}, "sunlight_absorbed_by_an_opaque_piece_percent": 45, "daylight_through_a_10_nm_film_percent": 38, "width_of_hyperbolic_range_eV": 0.0, "absorption_of_a_small_sphere_in_water_um2_per_um3": {"400 to 700 nm": 21, "700 to 1350 nm": 6.6}, "mean_interband_ε2_from_800_to_2500_nm": 30}, "structure": {"cell": {"a": 4.012, "b": 3.376, "c": 10.44}, "sites": [["Hf", "2a", 0, 0, 0], ["Hf", "2b", 0.5, 0, 0.3142], ["Cu", "2a", 0, 0, 0.7294], ["Ga", "2b", 0.5, 0, 0.5879]], "relaxed_in": "r²SCAN", "starting_structure": "a calculated one from the Alexandria database"}, "ground_state": {"method": "r²SCAN", "program": "dft", "energy_above_hull_meV_per_atom": 50, "magnetic_order": "none"}, "notes_on_the_results": {"notes": ["The free electrons' plasma energy is 4.41 eV (4.2 along a, 5.3 along b and 3.5 along c). The plasmon is given for light polarised along b, where the crystal conducts best. That polarisation's ε₁ first rises through zero at 2.35 eV, but with an ε₂ of 9.3 that is too damped to count as a plasmon. The lowest zero that is sharp, or has little loss, is the plasmon at 15.83 eV.", "Up to 8 eV, the mean ε₂ of the transitions between bands has a local peak of 11 at 3.9 eV. For light polarised along b, the ε₂ of the transitions between bands is already over 1 at 0.3 eV, the lowest energy that is looked at, so no onset is given. A clear window, in which it stays under 1 just above the plasmon, is looked for only where the plasmon lies under 5 eV.", "At 633 nm, by axis, ε is 2.4 + 12i along a, −5.3 + 13i along b and −4.9 + 14i along c. Depending on the polarisation, it reflects 41% along a, 57% along b and 56% along c, a contrast of 15 points by the unrounded values.", "Between 0.5 and 5 eV, a small sphere of it in water absorbs with its most prominent peak at 3.09 eV, where its cross-section for each volume is 26 μm² per μm³ and ε is −0.21 + 8.3i for the polarisation that absorbs most. By 5 eV that cross-section has risen further, to 44. The sphere's plasmon needs ε₁ near −3.5 and a small ε₂.", "From 5.07 eV to 6.70 eV, ε₁ is negative for one polarisation and positive for another, and that is the widest of several such stretches. But to count as hyperbolic it has to be larger in size than ε₂ in both, and no such range is 0.05 eV wide. Within that stretch it comes nearest at 5.40 eV, where ε is −2.1 + 9.5i along a, 2.3 + 7.8i along b and 2.6 + 12i along c."]}, "run_times": {"this_property": ["r²SCAN single point with independent-particle optics (4 atoms, 864 k-points, 432-point k-mesh for the optics, 76 bands, k·p interpolation between the k-points): 55 s on 4 vCPUs (AMD EPYC)."]}}